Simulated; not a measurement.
{"formula": "Ba2Pd3InSn4", "space_group": "P-4m2", "property": "optical response and colour of a metal", "method": {"name": "r²SCAN", "program": "dft", "known_error": "In our tests on 21 metals, its reflectance near 633 nm missed the measured one by 4 percentage points in the median, but by 19 to 28 in copper, TiN and AuAl₂, and in an earlier test by 38 in VN."}, "notes": ["The spectrum is that of independent particles, without local fields or spin–orbit coupling. The free electrons' damping isn't calculated, but taken as 0.1 eV. The transitions between bands are smeared by 0.1 eV, and their lifetimes, which would smooth peaks and dips, are left out.", "A reflectance is a flat surface's at normal incidence, and the colour is that of its mirror reflection in daylight. They and ε are means over polarisations. The film is free-standing and has that mean ε, and the sunlight is AM1.5G. The sphere is far smaller than the wavelength, and a value for a range is a mean over photon energy.", "The lowest plasmon is taken as the first energy at which ε₁ rises through zero with an ε₂ under 2, or under 5 if that zero is sharp. The strongest peak of energy loss can lie far higher. Over 8 eV ε₁ often grazes zero, so the plasmon can be many eV wide, and another zero could have counted. Its energy hasn't been tested against measurement."], "structure": {"cell": {"a": 4.727, "c": 11.433}, "sites": [["Ba", "2g", 0, 0.5, 0.2542], ["Pd", "1a", 0, 0, 0], ["Pd", "2g", 0, 0.5, 0.6202], ["In", "1b", 0.5, 0.5, 0], ["Sn", "1c", 0.5, 0.5, 0.5], ["Sn", "1d", 0, 0, 0.5], ["Sn", "2g", 0, 0.5, 0.8573]], "relaxed_in": "r²SCAN", "starting_structure": "a calculated one from the Alexandria database"}, "values": {"unscreened_plasma_energy_of_free_electrons_eV": 4.33, "least_unscreened_plasma_energy_over_polarisations_eV": 3.01, "polarisation_of_plasmon_and_onset": "across c", "lowest_plasmon_eV": 11.47, "interband_onset_eV": null, "reflectance_percent": {"450 nm": 42, "550 nm": 50, "633 nm": 57, "650 nm": 56}, "permittivity_at_633_nm": {"ε1": -5.1, "ε2": 16}, "interband_ε2": {"0.5 eV": 76, "0.75 eV": 37, "1 eV": 30, "1.25 eV": 18, "1.5 eV": 14, "2 eV": 15, "3 eV": 8.3, "5 eV": 6.5}, "plasmonic_quality_−ε1/ε2_at_633_nm": 0.32, "colour_CIELAB": {"L*": 77, "a*": 2, "b*": 9, "C*": 9}, "sunlight_absorbed_by_an_opaque_piece_percent": 41, "daylight_through_a_10_nm_film_percent": 36, "width_of_hyperbolic_range_eV": 0.0, "absorption_of_a_small_sphere_in_water_um2_per_um3": {"400 to 700 nm": 24, "700 to 1350 nm": 7.3}, "mean_interband_ε2_from_800_to_2500_nm": 31}, "ground_state": {"method": "r²SCAN", "program": "dft", "energy_above_hull_meV_per_atom": 24, "magnetic_order": "none"}, "notes_on_the_results": {"notes": ["The free electrons' plasma energy is 4.33 eV (4.9 across c and 3.0 along c). The plasmon is given for light polarised across c, where the crystal conducts best. That polarisation's ε₁ first rises through zero at 3.46 eV, but with an ε₂ of 7.5 that is too damped to count as a plasmon. The lowest zero that is sharp, or has little loss, is the plasmon at 11.47 eV.", "For light polarised across c, the ε₂ of the transitions between bands is already over 1 at 0.3 eV, the lowest energy that is looked at, so no onset is given. A clear window, in which it stays under 1 just above the plasmon, is looked for only where the plasmon lies under 5 eV.", "At 633 nm, depending on the polarisation, it reflects 60% across c and 52% along c, a contrast of 8 points.", "The absorption of a small sphere of it in water has no strong, clear peak between 0.5 and 5 eV, but rises to 71 μm² per μm³ by 5 eV. The sphere's plasmon needs ε₁ near −3.5 and a small ε₂.", "From 2.26 eV to 3.46 eV, ε₁ is negative for one polarisation and positive for another, and that is the widest of several such stretches. But to count as hyperbolic it has to be larger in size than ε₂ in both, and no such range is 0.05 eV wide. Within that stretch it comes nearest at 2.64 eV, where ε is −3.5 + 8.4i across c and 3.2 + 7.6i along c."]}, "run_times": {"this_property": ["r²SCAN single point with independent-particle optics (10 atoms, 256 k-points, 128-point k-mesh for the optics, 170 bands, k·p interpolation between the k-points): 2.4 min on 4 vCPUs (AMD EPYC)."]}}